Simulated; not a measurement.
{"property": "how strain changes a hop's barrier", "host": "wurtzite AlN", "formula": "AlN", "defect": "Sc on a site of Al paired with a vacancy of Al", "symbol": "Sc_Al–v_Al", "method": "Plane-wave PAW DFT, in a supercell of 160 sites with one k-point away from Γ, Gaussian smearing of 0.01 eV and no symmetry, at 0 K and without vibrations, dispersion or spin–orbit coupling. The starts are the lowest form and the highest saddle of the lowest path for long-range travel that a search with elastic bands had found in r²SCAN, without strain and with an older build. That path keeps the vacancy within 4.4 Å of the guest. r²SCAN relaxed the atoms to 0.005 eV/Å without strain, and to 0.01 at each strain of the series. The saddle, to twice those forces, came from a minimum-mode search that tested its curvature and order once but not its ends, and was mostly followed by relaxations across that mode and our own Newton steps along it. HSE06 and PBEsol each moved the atoms again, without strain. Each method has its own lattice and elastic constants, and its cutoff's middle is 570 eV in r²SCAN, 510 eV in HSE06 and 510 eV in PBEsol. Each relaxed cell was searched for lower electronic states. A strained one starts from the unstrained structure and magnetic order, so another form may come lower under strain. Dipoles come from the stress less the perfect supercell's, averaged over the defect's own symmetry. Charged formation energies have Kumagai and Oba's correction, with r²SCAN's static permittivity and its slope in the strain. Their dipoles take the band edge's own slope, in place of the program's estimated offset. A barrier is a plain difference of energies.", "known_error": "This kind missed its check against measurements. The main methods missed five measured migration volumes, all small, by 93% of their mean size on average. Only one was in a host with a gap, germanium, where r²SCAN has the right sign but over twice the size. No saddle's anisotropy was checked. A migration volume can depend on the supercell's size, mostly in oxides and Ge. In r²SCAN a larger supercell changed 13 of 77 migration volumes by over 10% and 0.5 Å³, with a median of 19% among those. Ten of them were among the 32 in oxides, and two among the five in Ge.", "definitions": "Strain and stress are positive in tension. The conventional cell's a lies along x and its b in the plane of x and y, and tensors are listed as xx, yy, zz, yz, xz and xy. The elastic dipole is minus the formation energy's slope in the strain, with the atoms' chemical potentials fixed. The relaxation volume is that energy's slope in the pressure, where 1 Å³ is 6.24 meV/GPa. It's the crystal's change of volume at a fixed number of sites. An atom's listed neighbours are only its nearest, and may leave out bonds that are over about a tenth longer. So these volumes and the series leave out the new site that a vacancy's atom may take elsewhere, which its formation volume and enthalpy would include. A charged defect's values depend on where its electrons go, and have the Fermi level tied to the valence band's top unless they name the conduction band. Where a strain splits either edge, dipoles and slopes take its mean. The barrier is the saddle's energy over the lowest form's, which needn't lie beside it, and leaves out the defect's formation. The migration dipole is the saddle's less the mean over the lowest form's orientations, and a positive migration volume means that pressure raises the barrier. Under biaxial strain the crystal is a film on the named plane with a free face, and under uniaxial stress a bar along the named direction with free sides, both by linear elasticity. Slopes are for the printed orientation under each equivalent plane or direction. The series takes at each sign the one that lowers the energy most, as if the defect could turn, and does so for the form and the saddle separately, so it gives the easiest copy of this hop, which needn't be enough for long-range travel. The barrier's slopes hold only while a strain splits the lowest form's orientations by less than kT.", "notes": ["Another form lay within 0.15 eV of the lowest, and could fall below it under strain.", "This charge needn't be the stable one at a given Fermi level.", "The series changes the barrier by more than the margin at which the search met another saddle on this path and another path's top. No such rival was strained, so at the larger strains this needn't be the barrier to travel.", "Without strain, one such path runs only within one plane, or any equivalent one, and the search found none as low that spreads further."], "host_crystal": {"space_group": "P6_3mc", "a_b_c_Å": {"r²SCAN": [3.107, 3.107, 4.979], "HSE06": [3.105, 3.105, 4.968], "PBEsol": [3.113, 3.113, 4.982]}, "volume_per_atom_Å3": {"r²SCAN": 10.41, "HSE06": 10.37, "PBEsol": 10.45}, "bulk_modulus_GPa": {"r²SCAN": 210, "HSE06": 212, "PBEsol": 200}, "elastic_constants_in_r²SCAN_GPa": {"C11": 407, "C12": 137, "C13": 105, "C33": 383, "C44": 123, "C66": 135}, "band_gap_eV": {"r²SCAN": 4.91, "HSE06": 5.62, "PBEsol": 4.11}, "gap_under_pressure_meV_per_GPa": {"r²SCAN": 42.1, "HSE06": 43.7, "PBEsol": 41.2}}, "lowest_form": {"charge": -3, "net_spin_μB": 0, "structure_in_r²SCAN": {"point_group_within_0.1_Å": "m", "in_words": "One Sc has 3 N at 1.93 to 2.07 Å and 1 N at 2.24 Å, and lies 0.33 Å from a site of Al, which in the perfect crystal has 4 neighbours at a mean 1.89 Å. A site of Al, which in the perfect crystal has 4 neighbours at a mean 1.89 Å, is empty, with 3 N at 2.07 to 2.10 Å and 1 N at 2.36 Å from its middle. The host's other largest moves are N by 0.49 Å.", "nearest_atoms_Å": ["Sc -0.75 0.43 1.08", "N 0.91 -0.54 1.27", "N -0.99 0.58 -1.56", "N -2.53 -0.56 0.77", "N -0.79 2.48 0.77", "N 2.47 0.57 -1.70", "N 0.74 -2.44 -1.70", "N -0.85 0.49 3.32"]}, "Bader_charges_and_volumes_in_r²SCAN": "Sc +1.89 e and 9.2 Å³; the perfect host's Al +2.50 e and 3.7 Å³; the perfect host's N -2.50 e and 17.1 Å³", "elastic_dipole_eV": {"r²SCAN": [33.3, 34.6, -14.9, -1.1, 2.0, 1.1], "HSE06": [34.1, 35.3, -14.5, -1.2, 2.0, 1.1], "PBEsol": [31.1, 32.4, -16.1, -0.9, 1.6, 1.1]}, "relaxation_volume_Å3": {"r²SCAN": 11.9, "HSE06": 12.2, "PBEsol": 10.9}, "relaxation_volume_with_the_Fermi_level_at_the_conduction_band_Å3": {"r²SCAN": -8.3, "HSE06": -8.8, "PBEsol": -8.9}}, "saddle": {"charge": -3, "net_spin_μB": 0, "structure_in_r²SCAN": {"point_group_within_0.1_Å": "1", "in_words": "One Sc has 4 N at 2.00 to 2.08 Å, and lies on a site of Al, which in the perfect crystal has 4 neighbours at a mean 1.89 Å. One Al lies between the sites, with 1 N at 1.74 Å and 1 N at 2.08 Å. A site of Al, which in the perfect crystal has 4 neighbours at a mean 1.89 Å, is empty, with 4 N at 1.88 to 2.11 Å from its middle. A site of Al, which in the perfect crystal has 4 neighbours at a mean 1.89 Å, is empty, with 4 N at 1.95 to 2.08 Å from its middle.", "nearest_atoms_Å": ["Al 0.31 0.15 -0.39", "Sc -1.67 -0.34 1.75", "N 1.61 -0.44 -1.39", "N 0.06 -1.18 1.19", "N -1.64 -0.20 -1.15", "N -0.21 2.28 -1.24", "N 1.35 1.34 1.31", "N -3.35 -1.34 1.17", "N -1.70 1.63 1.20", "N 3.18 2.43 -1.31", "N -1.66 -0.35 3.83", "N -0.09 -3.26 -1.31"]}, "Bader_charges_and_volumes_in_r²SCAN": "Sc +1.86 e and 9.0 Å³; Al +2.47 e and 4.2 Å³", "elastic_dipole_eV": {"r²SCAN": [31.9, 22.8, -7.0, 1.2, -2.2, -6.7], "HSE06": [32.5, 23.3, -6.0, 1.2, -2.1, -6.6], "PBEsol": [29.7, 21.2, -8.2, 1.0, -1.9, -6.2]}, "relaxation_volume_Å3": {"r²SCAN": 11.0, "HSE06": 11.4, "PBEsol": 10.2}, "relaxation_volume_with_the_Fermi_level_at_the_conduction_band_Å3": {"r²SCAN": -9.2, "HSE06": -9.5, "PBEsol": -9.6}}, "hop": {"largest_moves_between_its_ends": "Al by (-1.5, -2.7, 0.0) Å", "barrier_eV": {"r²SCAN": 2.5, "HSE06": 2.53, "PBEsol": 2.3}, "migration_dipole_eV": {"r²SCAN": [-2.0, -11.1, 8.0, 1.2, -2.2, -6.7], "HSE06": [-2.1, -11.4, 8.5, 1.2, -2.1, -6.6], "PBEsol": [-2.0, -10.5, 8.0, 1.0, -1.9, -6.2]}, "migration_volume_Å3": {"r²SCAN": -0.8, "HSE06": -0.8, "PBEsol": -0.7}, "slopes_of_the_barrier": {"meV_per_%_of_biaxial_strain": {"(0 0 1)": {"r²SCAN": 175, "HSE06": 184, "PBEsol": 174}}, "meV_per_%_of_strain_under_uniaxial_stress": {"[1 0 0]": {"r²SCAN": 4, "HSE06": 6, "PBEsol": 5}, "[1 1 0]": {"r²SCAN": 166, "HSE06": 169, "PBEsol": 158}, "[0 1 0]": {"r²SCAN": 17, "HSE06": 21, "PBEsol": 19}}}, "classical_rates_with_an_assumed_prefactor_of_1e13_per_s": {"at_400_°C": {"log10_of_hops_per_s": {"r²SCAN": -5.7, "HSE06": -5.9, "PBEsol": -4.2}, "factor_at_1_GPa_of_pressure": {"r²SCAN": 1.1, "HSE06": 1.1, "PBEsol": 1.1}, "range_of_the_methods_in_decades": 1.7}, "at_1000_°C": {"log10_of_hops_per_s": {"r²SCAN": 3.1, "HSE06": 3.0, "PBEsol": 3.9}, "factor_at_1_GPa_of_pressure": {"r²SCAN": 1.0, "HSE06": 1.0, "PBEsol": 1.0}, "range_of_the_methods_in_decades": 0.9}}}, "agreement_of_the_methods": "Each of the defect's volumes and slopes has 3 methods. Of the 8 that aren't close to zero, they agree on every sign, and their range is a median 9% of the largest size.", "series_in_r²SCAN": {"hydrostatic_pressure": {"volume_change_%": [-1.5, 0.0, 1.5], "pressure_GPa": [3.24, 0.0, -3.05], "lowest_form": {"mean_distance_from_Sc_to_its_3_nearest_N_Å": [2.017, 2.024, 2.031], "mean_distance_from_an_empty_site_of_Al_to_its_neighbours_Å": [2.13, 2.154, 2.178]}, "saddle": {"mean_distance_from_Sc_to_its_4_nearest_N_Å": [2.033, 2.042, 2.051], "mean_distance_from_an_empty_site_of_Al_to_its_neighbours_less_any_that_has_left_its_site_Å": [1.978, 1.995, 2.014]}, "barrier_eV": [2.488, 2.502, 2.52]}, "biaxial_strain_on_(0 0 1)": {"strain_%": [-2.0, -1.0, 0.0, 1.0, 2.0], "stress_GPa": [-10.58, -5.08, 0.0, 4.68, 8.97], "volume_change_per_unit_strain": 1.45, "lowest_form": {"mean_distance_from_Sc_to_its_3_nearest_N_Å": [1.993, 2.007, 2.024, 2.041, 2.058], "mean_distance_from_an_empty_site_of_Al_to_its_neighbours_Å": [2.075, 2.112, 2.154, 2.186, 2.213]}, "saddle": {"mean_distance_from_Sc_to_its_4_nearest_N_Å": [2.023, 2.032, 2.042, 2.053, 2.064], "mean_distance_from_an_empty_site_of_Al_to_its_neighbours_less_any_that_has_left_its_site_Å": [1.958, 1.977, 1.995, 2.015, 2.037]}, "barrier_eV": [2.156, 2.326, 2.502, 2.672, 2.826]}, "uniaxial_stress_along_[1 0 0]_unless_another_is_named": {"strain_%": [-1.0, 0.0, 1.0], "stress_GPa": [-3.56, 0.0, 3.39], "volume_change_per_unit_strain": 0.52, "lowest_form": {"direction": ["[1 0 0]", null, "[1 1 0]"], "mean_distance_from_Sc_to_its_3_nearest_N_Å": [2.018, 2.024, 2.03], "mean_distance_from_an_empty_site_of_Al_to_its_neighbours_Å": [2.141, 2.154, 2.167]}, "saddle": {"direction": ["[1 1 0]", null, "[1 0 0]"], "mean_distance_from_Sc_to_its_4_nearest_N_Å": [2.039, 2.042, 2.047], "mean_distance_from_an_empty_site_of_Al_to_its_neighbours_less_any_that_has_left_its_site_Å": [1.989, 1.995, 2.002]}, "barrier_eV": [2.344, 2.502, 2.519]}}, "run_times": ["r²SCAN relaxation and search for lower states of the perfect supercell, in the DFT code (160 atoms): 79 s on 8 vCPUs (AMD EPYC).", "r²SCAN relaxation and search for lower states, in the DFT code (159 atoms): 339 s on 8 vCPUs (Intel Xeon).", "r²SCAN relaxations and searches for lower states under strain of the perfect supercell, in the DFT code, 4 runs (160 atoms): 119 to 241 s each on 8 vCPUs (AMD EPYC).", "r²SCAN relaxations and searches for lower states under strain, in the DFT code (159 atoms): 639 s on 8 vCPUs (AMD EPYC).", "r²SCAN saddle search and search for lower states, in the DFT code (159 atoms): 391 s on 8 vCPUs (AMD EPYC).", "r²SCAN saddle searches and searches for lower states under strain, in the DFT code (159 atoms): 804 s on 8 vCPUs (AMD EPYC).", "HSE06 relaxation and search for lower states of the perfect supercell, in the DFT code (160 atoms): 27 s on one H200.", "HSE06 relaxation and search for lower states, in the DFT code (159 atoms): 21 s on one H200.", "HSE06 saddle search and search for lower states, in the DFT code (159 atoms): 29 s on one H200.", "PBEsol relaxation and search for lower states of the perfect supercell, in the DFT code (160 atoms): 36 s on 8 vCPUs (AMD EPYC).", "PBEsol relaxation and search for lower states, in the DFT code (159 atoms): 48 s on 8 vCPUs (AMD EPYC).", "PBEsol saddle search and search for lower states, in the DFT code (159 atoms): 72 s on 8 vCPUs (AMD EPYC)."]}